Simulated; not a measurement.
{"property": "binding energies and charge levels of a defect pair", "host": "zinc-blende ZnS", "formula": "ZnS", "space_group": "F-43m", "defect": "Ag on a site of Zn next to a vacancy of Zn", "symbol": "Ag_Zn–v_Zn", "method": "The defects' values and the gaps are calculated by DFT, and not measured. The main ones are the hybrid HSE06's, with r²SCAN's beside them where those were obtained. The program is the DFT code (and for some runs version 0.2.0), a plane-wave PAW code, at 420 eV, with one mean-value k-point in each supercell. In every functional the cell is held at r²SCAN's lattice, and the host's sites and the distances between them are r²SCAN's. At each charge r²SCAN relaxed many starts in the small cell (sites, bonds made or broken, spins and random moves), and the best of those in the main cell. HSE06 then relaxed the best few at the charges that might be stable, with further starts where a carrier might settle on one atom. Charged cells have Kumagai and Oba's correction (Phys. Rev. B 89, 195205), by our own code, with the static permittivity. Band edges are the perfect crystal's in the same functional, a hybrid's from a coarse mesh plus r²SCAN's change to a fine one, and they aren't shifted to the measured gap. As a check of the size, r²SCAN's lowest structures were relaxed again in the large cell. There is no spin–orbit coupling, dispersion term or vibrational energy. Each run's spin is collinear and fixed. Open shells with no net spin were tried only on dangling bonds in a covalent crystal, or where some moments had turned over by themselves. Holes on separate anions were mostly tried only with parallel spins, so their net spin is undecided.", "known_error": "Against 60 measured levels of pairs, most of them in Si and none a deep one in an oxide, this method's HSE06 missed by 0.09 eV on average and by at most 0.42, so close levels or spins may be in the wrong order, and 14 of the 60 came out metastable or at or beyond a band's edge. Against 18 measured binding energies HSE06 missed by 0.21 eV on average and by at most 0.74, nearly always binding too strongly. Other functionals' values weren't checked against measurements. Levels in wide-gap oxides and nitrides are probably less sure, since they move with the share of exact exchange. The large cell moved about 95% of r²SCAN's levels and bindings by 0.09 eV or less, though it tends to move a layered host's further. Searching 61 defects again, with three times the random moves, found a lower state in HSE06 for 5 of them, by 0.2 to 0.5 eV, and at 7 of 183 stable charges.", "definitions": "The two parts are nearest neighbours of their kinds of site, and an interstitial lies beside its partner or on an atom beside it. A binding energy is the separate parts' energy less the pair's, so it's positive where they attract. At a fixed charge the parts share it in the cheapest way that their counted states allow, which may leave a hole (h⁺) or an electron (e⁻) to the crystal. At a given Fermi level each has its own stable charge, and electrons come and go at that level. A neutral defect is the lowest of its neutral state and its charged ones with their carriers given to the crystal, at the band's edge or self-trapped. Each charge has the lowest sites, shape and spin that were found for it, so a level may join states on unlike sites. Levels are thermodynamic. Stable charges, structures and unlabelled values are HSE06's. A level at or just beyond an edge is of a localised state, and may lie inside the real gap, above all where HSE06's is too narrow. Another functional's values are for the same charges, from its own valence band, and may lie outside its own gap. They're left out where no such state was obtained in it, or its lowest isn't counted. A state isn't counted if a carrier has over 30% of its weight spread on the far half of the atoms, so shallow, hydrogen-like levels are missing, and such a donor or acceptor shows as charged across the gap. Nor is one in which the host breaks down at an extreme charge, by joining its anions with more holes than the parts bring or by further atoms leaving their sites, though most that have a milder charge's shape do count, as do most pairs with v_O at +2. Such states weren't searched in full. A state's energy is its cell's less the perfect cell's, with its electrons exchanged at the valence band's top and no reservoir for its atoms. Its nearest atoms are in Å from its middle. An atom's moment is the spin in its share of the cell, which can be a neighbour's dangling bond's. A small v is a vacancy.", "notes_with_values_in_HSE06_unless_they_name_another_method": ["Some of these results are doubtful; see the notes after them."], "band_gap_eV": {"HSE06": 3.37, "r2SCAN": 2.7}, "binding_energies": {"at_fixed_charge": [{"reaction": "Ag_Zn(0) + v_Zn(+1) → Ag_Zn–v_Zn(+1)", "doubt": "Undecided, since in HSE06 it would move by +1.2 eV with the rearranged states that aren't counted.", "binding_eV": {"HSE06": 0.53, "r2SCAN": 0.52, "r2SCAN_in_the_large_cell": 0.54}}, {"reaction": "Ag_Zn(0) + v_Zn(0) → Ag_Zn–v_Zn(0)", "binding_eV": {"HSE06": 0.58, "r2SCAN": 0.43, "r2SCAN_in_the_large_cell": 0.45}}, {"reaction": "Ag_Zn(-1) + v_Zn(0) → Ag_Zn–v_Zn(-1)", "binding_eV": {"HSE06": 0.61, "r2SCAN": 0.48, "r2SCAN_in_the_large_cell": 0.51}}, {"reaction": "Ag_Zn(-1) + v_Zn(-1) → Ag_Zn–v_Zn(-2)", "binding_eV": {"HSE06": 0.1, "r2SCAN": 0.03, "r2SCAN_in_the_large_cell": 0.02}}, {"reaction": "Ag_Zn(-1) + v_Zn(-2) → Ag_Zn–v_Zn(-3)", "binding_eV": {"HSE06": -0.91, "r2SCAN": -0.89, "r2SCAN_in_the_large_cell": -0.9}}], "by_fermi_level_in_HSE06": [{"fermi_level": "the valence band's top", "reaction": "Ag_Zn(+1) + v_Zn(+1) + e⁻ → Ag_Zn–v_Zn(+1)", "doubt": "Undecided, since in HSE06 it would move by +1.5 eV with the rearranged states that aren't counted.", "binding_eV": {"HSE06": 0.5}}, {"fermi_level": "mid-gap", "reaction": "Ag_Zn(-1) + v_Zn(-2) → Ag_Zn–v_Zn(-2) + e⁻", "binding_eV": {"HSE06": -0.72}}, {"fermi_level": "the conduction band's bottom", "reaction": "Ag_Zn(-1) + v_Zn(-2) → Ag_Zn–v_Zn(-3)", "binding_eV": {"HSE06": -0.91}}], "between_neutral_defects_in_HSE06": {"binding_eV": {"HSE06": 0.58}, "with_their_carriers_in_the_crystal": []}, "further_apart_in_r2SCAN": {"charge": -3, "about": "Some pairings beyond nearest neighbours, on the nearest pair's kinds of site, each relaxed once at its spin, with no search. A negative energy means that it's bound more strongly.", "pairings": [{"sites_apart_Å": 5.39, "energy_above_the_nearest_pair_eV": {"r2SCAN": -0.3}}]}}, "stable_charges_in_HSE06": [1, 0, -1, -2, -3], "charge_transition_levels": [{"transition": "(+1/0)", "above_valence_band_eV": {"HSE06": 0.11, "r2SCAN": -0.04, "r2SCAN_in_the_large_cell": -0.01}, "below_conduction_band_in_HSE06_eV": 3.27}, {"transition": "(0/-1)", "above_valence_band_eV": {"HSE06": 0.57, "r2SCAN": 0.34, "r2SCAN_in_the_large_cell": 0.34}, "below_conduction_band_in_HSE06_eV": 2.8}, {"transition": "(-1/-2)", "above_valence_band_eV": {"HSE06": 1.51, "r2SCAN": 0.72, "r2SCAN_in_the_large_cell": 0.73}, "below_conduction_band_in_HSE06_eV": 1.87}, {"transition": "(-2/-3)", "above_valence_band_eV": {"HSE06": 1.88, "r2SCAN": 1.52, "r2SCAN_in_the_large_cell": 1.52}, "below_conduction_band_in_HSE06_eV": 1.49}], "parts_alone": {"Ag_Zn": {"stable_charges_in_HSE06": [1, 0, -1], "charge_transition_levels": [{"transition": "(+1/0)", "above_valence_band_eV": {"HSE06": 0.03, "r2SCAN": -0.01, "r2SCAN_in_the_large_cell": -0.02}, "below_conduction_band_in_HSE06_eV": 3.34}, {"transition": "(0/-1)", "above_valence_band_eV": {"HSE06": 0.6, "r2SCAN": 0.4, "r2SCAN_in_the_large_cell": 0.39}, "below_conduction_band_in_HSE06_eV": 2.78}]}, "v_Zn": {"stable_charges_in_HSE06": [1, 0, -2], "charge_transition_levels": [{"transition": "(+1/0)", "above_valence_band_eV": {"HSE06": 0.16, "r2SCAN": -0.13, "r2SCAN_in_the_large_cell": -0.1}, "below_conduction_band_in_HSE06_eV": 3.22}, {"transition": "(0/-2)", "above_valence_band_eV": {"HSE06": 0.94, "r2SCAN": 0.44, "r2SCAN_in_the_large_cell": 0.42}, "below_conduction_band_in_HSE06_eV": 2.44}], "levels_of_metastable_charges_between": [{"transition": "(0/-1)", "above_valence_band_eV": {"HSE06": 1.0, "r2SCAN": 0.26, "r2SCAN_in_the_large_cell": 0.25}, "below_conduction_band_in_HSE06_eV": 2.38}, {"transition": "(-1/-2)", "above_valence_band_eV": {"HSE06": 0.87, "r2SCAN": 0.61, "r2SCAN_in_the_large_cell": 0.6}, "below_conduction_band_in_HSE06_eV": 2.5}]}}, "states": [{"method": "HSE06", "charge": 2, "stable_for_fermi_levels_eV": null, "net_spin_μB": 1, "structure": "One Ag lies 0.35 Å from a 4-fold site of Zn, with 3 S at 2.37 to 2.45 Å. A 4-fold site of Zn is empty, 3.92 Å from the Ag. Of the host's other atoms, these have drawn together: S–S from 3.81 to 2.12 Å. Of the host's other atoms, these have drawn apart: S–Zn from 2.33 to 3.55 Å. Its largest moments, in μB, are 0.69 on S, -0.69 on S, 0.29 on S, 0.23 on Ag, 0.12 on S and 0.12 on S. With opposed moments it may be a broken-symmetry stand-in, in which case the true spin state and the gaps to other spins may differ.", "energy_eV": {"HSE06": -948.494}, "of_which_Kumagai_Oba_correction_eV": 0.44}, {"method": "HSE06", "charge": 1, "stable_for_fermi_levels_eV": [0.0, 0.11], "net_spin_μB": 0, "structure": "One Ag lies 0.33 Å from a 4-fold site of Zn, with 3 S at 2.37 to 2.46 Å. A 4-fold site of Zn is empty, 3.88 Å from the Ag. Of the host's other atoms, these have drawn together: S–S from 3.81 to 2.11 Å. Of the host's other atoms, these have drawn apart: S–Zn from 2.33 to 3.57 Å. Its largest moments, in μB, are -0.67 on S, 0.27 on S, 0.22 on Ag, 0.17 on S and 0.10 on S. With opposed moments it may be a broken-symmetry stand-in, in which case the true spin state and the gaps to other spins may differ.", "energy_eV": {"HSE06": -948.764}, "of_which_Kumagai_Oba_correction_eV": 0.089, "nearest_atoms": ["Ag -1.36 0.16 1.37", "S 0.59 -1.60 -0.65", "S 2.08 -1.61 -2.14", "S 2.62 1.16 -0.11", "S 0.17 1.22 2.82", "S -2.83 1.22 -0.18", "S -2.65 -1.48 2.66", "S -0.09 1.30 -2.82"], "next_state_found": {"method": "HSE06", "higher_by_eV": {"HSE06": 0.01}, "net_spin_μB": 2, "structure": "One Ag lies 0.36 Å from a 4-fold site of Zn, with 3 S at 2.37 to 2.46 Å. A 4-fold site of Zn is empty, 3.90 Å from the Ag. Of the host's other atoms, these have drawn together: S–S from 3.81 to 2.11 Å. Of the host's other atoms, these have drawn apart: S–Zn from 2.33 to 3.58 Å. Its largest moments, in μB, are 0.34 on S, 0.33 on S, 0.26 on S, 0.23 on Ag, 0.14 on S and 0.14 on S."}}, {"method": "HSE06", "charge": 0, "stable_for_fermi_levels_eV": [0.11, 0.57], "net_spin_μB": 1, "structure": "One S lies between the sites, with 1 S at 2.06 Å, 1 Zn at 2.49 Å and 1 Ag at 2.51 Å. One Ag lies on a 4-fold site of Zn, with 4 S at 2.45 to 2.53 Å. A 4-fold site of Zn is empty, 1.47 Å from the S and 3.58 Å from the Ag. A 4-fold site of S is empty, 1.25 Å from the S and 2.12 Å from the Ag. The two empty sites are 2.33 Å apart. Those two atoms are 2.51 Å apart. Of the host's other atoms, these have drawn apart: Zn–S from 2.33 to 3.22 Å. Its largest moments, in μB, are 0.37 on S, 0.16 on S, 0.15 on Ag and 0.13 on S.", "energy_eV": {"HSE06": -948.657}, "of_which_Kumagai_Oba_correction_eV": 0, "nearest_atoms": ["S 0.01 -0.07 -0.67", "Ag -1.29 0.44 1.42", "S -0.20 1.42 -2.07", "S 2.58 -0.83 -2.33", "S 2.63 1.81 0.25", "Zn -1.40 -2.04 -1.26", "S -2.90 1.85 0.22", "S -2.72 -0.88 3.00", "S 0.05 1.87 3.01", "Zn 1.64 -2.47 1.96"], "next_state_found": {"method": "HSE06", "higher_by_eV": {"HSE06": 0.03}, "net_spin_μB": 1, "structure": "One Ag lies 0.35 Å from a 4-fold site of Zn, with 3 S at 2.37 to 2.46 Å. A 4-fold site of Zn is empty, 3.89 Å from the Ag. Of the host's other atoms, these have drawn together: S–S from 3.81 to 2.11 Å. Of the host's other atoms, these have drawn apart: Zn–S from 2.33 to 3.57 Å. Its largest moments, in μB, are 0.24 on S, 0.21 on Ag, 0.16 on S and 0.13 on S."}}, {"method": "HSE06", "charge": -1, "stable_for_fermi_levels_eV": [0.57, 1.51], "net_spin_μB": 0, "structure": "One Ag lies on a 4-fold site of Zn, with 4 S at 2.45 to 3.14 Å. A 4-fold site of Zn is empty, 3.80 Å from the Ag. Of the host's other atoms, these have drawn together: S–S from 3.81 to 2.11 Å. Of the host's other atoms, these have drawn apart: Zn–S from 2.33 to 3.57 Å.", "energy_eV": {"HSE06": -948.087}, "of_which_Kumagai_Oba_correction_eV": 0.181, "nearest_atoms": ["Ag 1.34 -0.05 1.34", "S -2.08 1.53 -2.08", "S -0.58 1.52 -0.59", "S -2.65 -1.27 -0.04", "S -0.04 -1.27 -2.65", "S -0.14 -1.38 2.76", "S 2.76 -1.38 -0.14", "S 2.71 1.48 2.71"], "next_state_found": {"method": "HSE06", "higher_by_eV": {"HSE06": 0.44}, "net_spin_μB": 0, "structure": "One S lies between the sites, with 1 S at 2.11 Å, 1 Zn at 2.35 Å and 1 Ag at 2.47 Å. One Ag lies 0.31 Å from a 4-fold site of Zn, with 4 S at 2.47 to 2.56 Å. A 4-fold site of Zn is empty, 1.51 Å from the S and 3.56 Å from the Ag. A 4-fold site of S is empty, 1.12 Å from the S and 2.04 Å from the Ag. The two empty sites are 2.33 Å apart. Those two atoms are 2.47 Å apart. Of the host's other atoms, these have drawn apart: Zn–S from 2.33 to 3.15 Å."}}, {"method": "HSE06", "charge": -2, "stable_for_fermi_levels_eV": [1.51, 1.88], "net_spin_μB": 1, "structure": "One Ag lies on a 4-fold site of Zn, with 4 S at 2.44 to 2.49 Å. A 4-fold site of Zn is empty, 3.78 Å from the Ag. Its largest moments, in μB, are 0.56 on S and 0.16 on Ag.", "energy_eV": {"HSE06": -946.581}, "of_which_Kumagai_Oba_correction_eV": 0.614, "nearest_atoms": ["Ag 1.34 -0.01 1.34", "S -2.58 1.32 -2.58", "S -2.62 -1.29 -0.04", "S -0.04 -1.29 -2.62", "S -0.07 1.39 -0.08", "S 2.74 1.46 2.74", "S -0.10 -1.44 2.78", "S 2.78 -1.44 -0.10"]}, {"method": "HSE06", "charge": -3, "stable_for_fermi_levels_eV": [1.88, 3.37], "net_spin_μB": 0, "structure": "One Ag lies on a 4-fold site of Zn, with 4 S at 2.43 to 2.53 Å. A 4-fold site of Zn is empty, 3.64 Å from the Ag.", "energy_eV": {"HSE06": -944.698}, "of_which_Kumagai_Oba_correction_eV": 1.359, "nearest_atoms": ["Ag 1.29 -0.05 -1.29", "S -0.18 -1.32 0.18", "S -2.58 1.36 -0.01", "S 0.01 1.36 2.58", "S -2.60 -1.25 2.61", "S -0.02 1.48 -2.82", "S 2.82 1.48 0.02", "S 2.82 -1.36 -2.82"]}], "search": {"charges_tried": [-5, -4, -3, -2, -1, 0, 1, 2, 3, 4, 5], "r2SCAN_relaxations_in_the_small_cell": 612, "r2SCAN_relaxations_in_the_main_cell": 74, "HSE06_relaxations": 47}, "host_crystal": {"lattice": "relaxed in r²SCAN", "primitive_cell_Å": ["2.6945 -2.6945 0.0000", "-2.6945 0.0000 -2.6945", "2.6945 2.6945 0.0000"], "atoms_Å": ["Zn 0.0000 0.0000 0.0000", "S 1.3472 -1.3472 -1.3472"], "static_permittivity_in_r2SCAN_xx_yy_zz": [8.5, 8.5, 8.5], "supercells": {"small": {"atoms": 64, "nearest_image_Å": 10.8}, "main": {"atoms": 216, "nearest_image_Å": 16.2, "matrix": [[-3, 0, 3], [-3, 0, -3], [-3, -6, -3]], "k_point": [0.23, -0.23, -0.25]}, "large": {"atoms": 512, "nearest_image_Å": 21.6}}}, "notes_on_the_results": {"notes_with_values_in_HSE06_unless_they_name_another_method": ["Ag_Zn–v_Zn(+1) is metastable: in r²SCAN the same atoms are 0.49 eV lower as another defect, which isn't counted and wasn't itself searched. There: One S lies 0.85 Å from a 4-fold site of Zn, with 2 S at 2.10 to 2.11 Å. One Ag lies 0.33 Å from a 4-fold site of Zn, with 3 S at 2.41 to 2.43 Å. A 4-fold site of S is empty, 2.11 Å from the S and 2.66 Å from the Ag. Those two atoms are 4.12 Å apart.", "Ag_Zn–v_Zn(+1) is metastable: in HSE06 the same atoms are 1.18 eV lower as another defect, which isn't counted and wasn't itself searched. There: One S lies 0.85 Å from a 4-fold site of Zn, with 2 S at 2.08 to 2.09 Å. One Ag lies on a 4-fold site of Zn, with 3 S at 2.41 to 2.43 Å. A 4-fold site of S is empty, 2.11 Å from the S and 2.61 Å from the Ag. Those two atoms are 4.08 Å apart.", "Ag_Zn–v_Zn(+1) has another spin within 0.1 eV, so its spin is undecided.", "Ag_Zn–v_Zn(+1) has more bonds between the host's anions than at -3, so its further holes may be held by the rearranged host as much as by the defect.", "Ag_Zn–v_Zn(0) has more of the host's atoms off their sites than at -3, so its further carriers may be held by the rearranged host as much as by the defect.", "In r²SCAN, at some Fermi levels, the atoms of Ag_Zn–v_Zn are lower as another defect of charge +1, which isn't counted. There: One S lies 0.85 Å from a 4-fold site of Zn, with 2 S at 2.10 to 2.11 Å. One Ag lies 0.33 Å from a 4-fold site of Zn, with 3 S at 2.41 to 2.43 Å. A 4-fold site of S is empty, 2.11 Å from the S and 2.66 Å from the Ag. Those two atoms are 4.12 Å apart.", "Ag_Zn–v_Zn(+2) has a state in which atoms of the host have joined or left their sites to take the further holes, which isn't counted. It would lie under the less positive charges for a Fermi level below 0.33 eV.", "Ag_Zn–v_Zn(+3) has a state in which atoms of the host have joined or left their sites to take the further holes, which isn't counted. It would lie under the less positive charges for a Fermi level below 0.55 eV.", "v_Zn(+1) has more bonds between the host's anions than at -2, so its further holes may be held by the rearranged host as much as by the defect."]}, "run_times": ["search of many r²SCAN relaxations, four at a time, in the small cell, 16 runs (63 to 64 atoms): 603 to 5,523 s each on 16 vCPUs (AMD EPYC, Intel Xeon).", "r²SCAN relaxation, in the main cell, 76 runs: 4 to 16 s each on one H100.", "HSE06 band edges, in the primitive cell (2 atoms): 10 s on 32 vCPUs (AMD EPYC).", "r²SCAN band edges, in the primitive cell, 2 runs (2 atoms): 5 to 21 s each on 32 vCPUs (AMD EPYC).", "HSE06 relaxation, in the main cell, 48 runs: 10 to 76 s each on one H100.", "r²SCAN relaxation, in the large cell, 6 runs: 10 to 31 s each on one H100."]}